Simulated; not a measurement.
{"series": "exchange with a surface group, as the face changes (reaction: AlCl₃(g) + H* → AlCl₂* + HCl(g); crystal: InN; cover of the other sites: H)", "what_changes": "the face", "about": "These values are gathered from the members' own records, and the series may have further members that aren't given here. A pair of members is compared in the methods that have both. The methods disagree on it if two put it in opposite orders, each by more than any stated margin, and it's otherwise too close to tell if one is within that margin. Signs are counted likewise. A percentage is null where the mean size is within the margin. Agreement between methods doesn't show that they're right.", "quantities": [{"quantity": "the barrier from the lowest earlier minimum on the surface to the saddle, in eV", "methods_and_checks": ["Plane-wave PAW DFT on slabs in the DFT code, with no zero-point terms. A learned potential proposed the structures, r²SCAN+rVV10 converged them, and any other method is a single point on those. This sort of step hasn't been checked against measurements. Where 17 of our saddles' energies from the gas were set against experiments, mostly for small molecules on silicon and metals, r²SCAN+rVV10 was off by 0.38 eV on average (70% of their mean size), and too low in 16. On the same structures the error was 0.30 eV (55%) in rev-vdW-DF2, 0.28 eV (51%) in RPBE. RPBE has no dispersion term, so can put a state that dispersion binds, as it does a large adsorbed molecule, far too high. The methods' agreement is therefore also counted without it."], "members": [{"member": "(000-1), at a surface N atom, with one top atom in four uncovered", "r²SCAN+rVV10": 3.0, "HSE06-D3(BJ)": 3.11, "rev-vdW-DF2": 2.75, "RPBE": 2.63}, {"member": "(0001), at a surface In atom, with one top atom in four uncovered", "r²SCAN+rVV10": 1.7, "HSE06-D3(BJ)": 1.68, "rev-vdW-DF2": 1.59, "RPBE": 1.64}, {"member": "(0001)-2×2 with N adatoms, at a surface N adatom", "note": "Its own record lists a doubt. Its saddle is very loose, or another motion's.", "r²SCAN+rVV10": 3.19, "HSE06-D3(BJ)": 3.35, "rev-vdW-DF2": 2.88, "RPBE": 2.73}], "agreement": {"margin": 0.03, "all methods but RPBE": {"on_each_member's_sign": {"agree": 3, "disagree": 0}, "on_each_pair's_order": {"agree": 3, "disagree": 0}}, "all methods": {"on_each_member's_sign": {"agree": 3, "disagree": 0}, "on_each_pair's_order": {"agree": 3, "disagree": 0}}, "HSE06-D3(BJ) against r²SCAN+rVV10": {"on_each_member's_sign": {"agree": 3, "disagree": 0}, "on_each_pair's_order": {"agree": 3, "disagree": 0}, "mean_difference": 0.0833, "mean_absolute_difference_as_percent_of_the_mean_size": 3.7, "mean_absolute_difference_in_changes_between_members_as_percent_of_their_mean_size": 12.1}, "rev-vdW-DF2 against r²SCAN+rVV10": {"on_each_member's_sign": {"agree": 3, "disagree": 0}, "on_each_pair's_order": {"agree": 3, "disagree": 0}, "mean_difference": -0.223, "mean_absolute_difference_as_percent_of_the_mean_size": 8.5, "mean_absolute_difference_in_changes_between_members_as_percent_of_their_mean_size": 13.4}, "RPBE against r²SCAN+rVV10": {"on_each_member's_sign": {"agree": 3, "disagree": 0}, "on_each_pair's_order": {"agree": 3, "disagree": 0}, "mean_difference": -0.297, "mean_absolute_difference_as_percent_of_the_mean_size": 11.3, "mean_absolute_difference_in_changes_between_members_as_percent_of_their_mean_size": 26.8}}}, {"quantity": "the largest rise on the whole way from the reactants to the products, any desorption included, in eV", "methods_and_checks": ["Plane-wave PAW DFT on slabs in the DFT code, with no zero-point terms. A learned potential proposed the structures, r²SCAN+rVV10 converged them, and any other method is a single point on those. This sort of step hasn't been checked against measurements. Where 17 of our saddles' energies from the gas were set against experiments, mostly for small molecules on silicon and metals, r²SCAN+rVV10 was off by 0.38 eV on average (70% of their mean size), and too low in 16. On the same structures the error was 0.30 eV (55%) in rev-vdW-DF2, 0.28 eV (51%) in RPBE. RPBE has no dispersion term, so can put a state that dispersion binds, as it does a large adsorbed molecule, far too high. The methods' agreement is therefore also counted without it."], "members": [{"member": "(000-1), at a surface N atom, with one top atom in four uncovered", "r²SCAN+rVV10": 3.28, "HSE06-D3(BJ)": 3.41, "rev-vdW-DF2": 2.96, "RPBE": 2.63}, {"member": "(0001), at a surface In atom, with one top atom in four uncovered", "r²SCAN+rVV10": 1.7, "HSE06-D3(BJ)": 1.68, "rev-vdW-DF2": 1.59, "RPBE": 1.64}, {"member": "(0001)-2×2 with N adatoms, at a surface N adatom", "note": "Its own record lists a doubt.", "r²SCAN+rVV10": 3.52, "HSE06-D3(BJ)": 3.68, "rev-vdW-DF2": 3.12, "RPBE": 2.73}], "agreement": {"margin": 0.03, "all methods but RPBE": {"on_each_member's_sign": {"agree": 3, "disagree": 0}, "on_each_pair's_order": {"agree": 3, "disagree": 0}}, "all methods": {"on_each_member's_sign": {"agree": 3, "disagree": 0}, "on_each_pair's_order": {"agree": 3, "disagree": 0}}, "HSE06-D3(BJ) against r²SCAN+rVV10": {"on_each_member's_sign": {"agree": 3, "disagree": 0}, "on_each_pair's_order": {"agree": 3, "disagree": 0}, "mean_difference": 0.09, "mean_absolute_difference_as_percent_of_the_mean_size": 3.6, "mean_absolute_difference_in_changes_between_members_as_percent_of_their_mean_size": 9.9}, "rev-vdW-DF2 against r²SCAN+rVV10": {"on_each_member's_sign": {"agree": 3, "disagree": 0}, "on_each_pair's_order": {"agree": 3, "disagree": 0}, "mean_difference": -0.277, "mean_absolute_difference_as_percent_of_the_mean_size": 9.8, "mean_absolute_difference_in_changes_between_members_as_percent_of_their_mean_size": 15.9}, "RPBE against r²SCAN+rVV10": {"on_each_member's_sign": {"agree": 3, "disagree": 0}, "on_each_pair's_order": {"agree": 3, "disagree": 0}, "mean_difference": -0.5, "mean_absolute_difference_as_percent_of_the_mean_size": 17.6, "mean_absolute_difference_in_changes_between_members_as_percent_of_their_mean_size": 40.1}}}, {"quantity": "the saddle's energy from the gas, in eV", "methods_and_checks": ["Plane-wave PAW DFT on slabs in the DFT code, with no zero-point terms. A learned potential proposed the structures, r²SCAN+rVV10 converged them, and any other method is a single point on those. This sort of step hasn't been checked against measurements. Where 17 of our saddles' energies from the gas were set against experiments, mostly for small molecules on silicon and metals, r²SCAN+rVV10 was off by 0.38 eV on average (70% of their mean size), and too low in 16. On the same structures the error was 0.30 eV (55%) in rev-vdW-DF2, 0.28 eV (51%) in RPBE. RPBE has no dispersion term, so can put a state that dispersion binds, as it does a large adsorbed molecule, far too high. The methods' agreement is therefore also counted without it."], "members": [{"member": "(000-1), at a surface N atom, with one top atom in four uncovered", "r²SCAN+rVV10": -0.79, "HSE06-D3(BJ)": -1.0, "rev-vdW-DF2": -0.67, "RPBE": 0.23}, {"member": "(0001), at a surface In atom, with one top atom in four uncovered", "r²SCAN+rVV10": 0.02, "HSE06-D3(BJ)": -0.19, "rev-vdW-DF2": 0.11, "RPBE": 0.91}, {"member": "(0001)-2×2 with N adatoms, at a surface N adatom", "note": "Its own record lists a doubt. Its saddle is very loose, or another motion's.", "r²SCAN+rVV10": -0.11, "HSE06-D3(BJ)": -0.28, "rev-vdW-DF2": 0.03, "RPBE": 0.72}], "agreement": {"margin": 0.03, "all methods but RPBE": {"on_each_member's_sign": {"agree": 1, "disagree": 1, "too_close_to_tell": 1}, "on_each_pair's_order": {"agree": 3, "disagree": 0}}, "all methods": {"on_each_member's_sign": {"agree": 0, "disagree": 3}, "on_each_pair's_order": {"agree": 3, "disagree": 0}}, "HSE06-D3(BJ) against r²SCAN+rVV10": {"on_each_member's_sign": {"agree": 2, "disagree": 0, "too_close_to_tell": 1}, "on_each_pair's_order": {"agree": 3, "disagree": 0}, "mean_difference": -0.197, "mean_absolute_difference_as_percent_of_the_mean_size": 64.1, "mean_absolute_difference_in_changes_between_members_as_percent_of_their_mean_size": 4.9}, "rev-vdW-DF2 against r²SCAN+rVV10": {"on_each_member's_sign": {"agree": 1, "disagree": 0, "too_close_to_tell": 2}, "on_each_pair's_order": {"agree": 3, "disagree": 0}, "mean_difference": 0.117, "mean_absolute_difference_as_percent_of_the_mean_size": 38.0, "mean_absolute_difference_in_changes_between_members_as_percent_of_their_mean_size": 6.2}, "RPBE against r²SCAN+rVV10": {"on_each_member's_sign": {"agree": 0, "disagree": 2, "too_close_to_tell": 1}, "on_each_pair's_order": {"agree": 3, "disagree": 0}, "mean_difference": 0.913, "mean_absolute_difference_as_percent_of_the_mean_size": 297.8, "mean_absolute_difference_in_changes_between_members_as_percent_of_their_mean_size": 23.5}}}, {"quantity": "the adsorption energy, in eV", "methods_and_checks": ["Plane-wave PAW DFT on slabs in the DFT code, with no zero-point terms. A learned potential proposed the structures, r²SCAN+rVV10 converged them, and any other method is a single point on those. This sort of step hasn't been checked against measurements. Where 17 of our saddles' energies from the gas were set against experiments, mostly for small molecules on silicon and metals, r²SCAN+rVV10 was off by 0.38 eV on average (70% of their mean size), and too low in 16. On the same structures the error was 0.30 eV (55%) in rev-vdW-DF2, 0.28 eV (51%) in RPBE. RPBE has no dispersion term, so can put a state that dispersion binds, as it does a large adsorbed molecule, far too high. The methods' agreement is therefore also counted without it."], "members": [{"member": "(000-1), at a surface N atom, with one top atom in four uncovered", "r²SCAN+rVV10": -3.79, "HSE06-D3(BJ)": -4.1, "rev-vdW-DF2": -3.42, "RPBE": -2.4}, {"member": "(0001), at a surface In atom, with one top atom in four uncovered", "r²SCAN+rVV10": -1.69, "HSE06-D3(BJ)": -1.87, "rev-vdW-DF2": -1.47, "RPBE": -0.73}, {"member": "(0001)-2×2 with N adatoms, at a surface N adatom", "note": "Its own record lists a doubt. In its adsorbed state a bond of the surface's own has already changed.", "r²SCAN+rVV10": -3.29, "HSE06-D3(BJ)": -3.63, "rev-vdW-DF2": -2.84, "RPBE": -2.0}], "agreement": {"margin": 0.03, "all methods but RPBE": {"on_each_member's_sign": {"agree": 3, "disagree": 0}, "on_each_pair's_order": {"agree": 3, "disagree": 0}}, "all methods": {"on_each_member's_sign": {"agree": 3, "disagree": 0}, "on_each_pair's_order": {"agree": 3, "disagree": 0}}, "HSE06-D3(BJ) against r²SCAN+rVV10": {"on_each_member's_sign": {"agree": 3, "disagree": 0}, "on_each_pair's_order": {"agree": 3, "disagree": 0}, "mean_difference": -0.277, "mean_absolute_difference_as_percent_of_the_mean_size": 9.5, "mean_absolute_difference_in_changes_between_members_as_percent_of_their_mean_size": 7.6}, "rev-vdW-DF2 against r²SCAN+rVV10": {"on_each_member's_sign": {"agree": 3, "disagree": 0}, "on_each_pair's_order": {"agree": 3, "disagree": 0}, "mean_difference": 0.347, "mean_absolute_difference_as_percent_of_the_mean_size": 11.9, "mean_absolute_difference_in_changes_between_members_as_percent_of_their_mean_size": 11.0}, "RPBE against r²SCAN+rVV10": {"on_each_member's_sign": {"agree": 3, "disagree": 0}, "on_each_pair's_order": {"agree": 3, "disagree": 0}, "mean_difference": 1.21, "mean_absolute_difference_as_percent_of_the_mean_size": 41.5, "mean_absolute_difference_in_changes_between_members_as_percent_of_their_mean_size": 20.5}}}, {"quantity": "the reaction energy, in eV", "methods_and_checks": ["Plane-wave PAW DFT on slabs in the DFT code, with no zero-point terms. A learned potential proposed the structures, r²SCAN+rVV10 converged them, and any other method is a single point on those. This sort of step hasn't been checked against measurements. Where 17 of our saddles' energies from the gas were set against experiments, mostly for small molecules on silicon and metals, r²SCAN+rVV10 was off by 0.38 eV on average (70% of their mean size), and too low in 16. On the same structures the error was 0.30 eV (55%) in rev-vdW-DF2, 0.28 eV (51%) in RPBE. RPBE has no dispersion term, so can put a state that dispersion binds, as it does a large adsorbed molecule, far too high. The methods' agreement is therefore also counted without it."], "members": [{"member": "(000-1), at a surface N atom, with one top atom in four uncovered", "r²SCAN+rVV10": -0.51, "HSE06-D3(BJ)": -0.7, "rev-vdW-DF2": -0.46, "RPBE": 0.11}, {"member": "(0001), at a surface In atom, with one top atom in four uncovered", "r²SCAN+rVV10": -0.25, "HSE06-D3(BJ)": -0.5, "rev-vdW-DF2": -0.21, "RPBE": 0.25}, {"member": "(0001)-2×2 with N adatoms, at a surface N adatom", "note": "Its own record lists a doubt.", "r²SCAN+rVV10": 0.22, "HSE06-D3(BJ)": 0.06, "rev-vdW-DF2": 0.27, "RPBE": 0.63}], "agreement": {"margin": 0.03, "all methods but RPBE": {"on_each_member's_sign": {"agree": 3, "disagree": 0}, "on_each_pair's_order": {"agree": 3, "disagree": 0}}, "all methods": {"on_each_member's_sign": {"agree": 1, "disagree": 2}, "on_each_pair's_order": {"agree": 3, "disagree": 0}}, "HSE06-D3(BJ) against r²SCAN+rVV10": {"on_each_member's_sign": {"agree": 3, "disagree": 0}, "on_each_pair's_order": {"agree": 3, "disagree": 0}, "mean_difference": -0.2, "mean_absolute_difference_as_percent_of_the_mean_size": 61.2, "mean_absolute_difference_in_changes_between_members_as_percent_of_their_mean_size": 12.3}, "rev-vdW-DF2 against r²SCAN+rVV10": {"on_each_member's_sign": {"agree": 3, "disagree": 0}, "on_each_pair's_order": {"agree": 3, "disagree": 0}, "mean_difference": 0.0467, "mean_absolute_difference_as_percent_of_the_mean_size": 14.3, "mean_absolute_difference_in_changes_between_members_as_percent_of_their_mean_size": 1.4}, "RPBE against r²SCAN+rVV10": {"on_each_member's_sign": {"agree": 1, "disagree": 2}, "on_each_pair's_order": {"agree": 3, "disagree": 0}, "mean_difference": 0.51, "mean_absolute_difference_as_percent_of_the_mean_size": 156.1, "mean_absolute_difference_in_changes_between_members_as_percent_of_their_mean_size": 28.8}}}]}